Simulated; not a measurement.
{"material": "amorphous SiO₂/largely crystalline HfO₂ with an oxide layer of 75% Sr and 25% B", "family": "dipole layers between amorphous silica and largely crystalline hafnia", "design": {"dopant": "B", "codopant": "Sr", "share": 75}, "added_cations_1e14_per_cm2": {"B": 1.81, "Sr": 5.44}, "method": "Learned potentials made this structure. NEP89 quenched the two films, and PET-MAD relaxed them, and then, with every mass set to 25 u, melted the middle of the stack at 5000 K, held it at 3200 K for 4.5 ps, cooled it to 1400 K in 9 ps and then to 100 K, and relaxed it. r²SCAN at 500 eV (PAW, Γ point, dipole correction) then relaxed it for up to 12 steps, towards 0.12 eV/Å. Atoms tagged 0 stayed where the potentials put them, and those tagged 2 moved as one body. The undoped stacks' and crystalline oxides' values were calculated beforehand in the DFT code, with the same PAW files. A threshold shift is the vacuum step of a blank, which is the same stack with a layer of HfO₂, less this stack's.", "check_against_measurements": "This method missed its check: for six elements, differences between mean shifts were 0.32 V off, where 0.25 was allowed and predicting no change gives 0.44. That supports a large change's direction, and not its size. The other quantities are unchecked. No measured shift was compared for B. Measured with Sr alone, in other stacks: the most negative of five caps of unknown dose (Kirsch et al., Applied Physics Letters, 2008), whose shifts were 0.25 to 0.6 V in size (Sivasubramani et al., VLSI Symposium 2007).", "limits": "There is no silicon channel, gate metal or fixed charge, and the layer was put at the interface by hand. The potentials have no explicit long-range electrostatics. PET-MAD's energies favour large dipoles more than r²SCAN's do, so it probably exaggerates differences between layers. The slab's free faces can set its gap. The melt's height is fixed by an assumed volume for each oxide, which the added thickness mostly repeats.", "note": "This is one small glass. Its step scatters from glass to glass by 0.6 to 1.2 V, depending on the layer, so only the mean of many is a prediction. A state's shares are as the DFT code divides it among the atoms, and another division would give other shares.", "zero_of_the_shifts": "The blank only adds HfO₂ to HfO₂, which should shift nothing, yet its vacuum step lies 0.26 ± 0.05 V from that of the stack with no layer, for an unknown cause. So the zero of these shifts is unsure by about that much, and those from the blank were mostly more negative than the measured ones.", "threshold_shift_of_all_cells_V": {"mean": -0.932, "standard_error": 0.089, "cells": 127, "mean_from_the_stack_with_no_layer": -0.661}, "r2SCAN": {"vacuum_step_hafnia_less_silica_eV": 1.124, "slab_gap_eV": 2.996, "highest_filled_state_shares": {"Si": 0.0, "O": 0.95, "Hf": 0.05, "Sr": 0.0, "B": 0.0}, "lowest_empty_state_shares": {"Si": 0.28, "O": 0.67, "Hf": 0.01, "Sr": 0.04, "B": 0.0}, "threshold_shift_V": -3.099, "largest_force_left_eV_per_angstrom": 0.972, "dopants": {"B": {"effective_coordination_number": 2.97, "oxygen_bond_angstrom": 1.369, "share_of_its_oxygens_on_Si": 0.17, "share_of_its_oxygens_on_Hf": 0.67}, "Sr": {"effective_coordination_number": 4.88, "oxygen_bond_angstrom": 2.494, "share_of_its_oxygens_on_Si": 0.48, "share_of_its_oxygens_on_Hf": 0.56}}, "Si_O_Si_bridges": 43, "oxygens_on_one_Si": 10, "O_O_bonds": 0}, "structure_from_the_learned_potentials": {"cell_angstrom": [10.5, 10.5, 29.0], "elements": "Si Si O O O Si O Si Si O O Si O O Si O O O O O O Si O O Si Si Si Si O O O Si O O O O Si O Si O O O O O Si O O O Si O O Si O Si O O Si O O O Si O Si O O O O O Si O Si O O O O Hf O Hf O Hf O O Hf O Hf Hf O O Hf O O O Hf O Hf O Hf O O O Hf O Hf O Hf Hf O Hf O O O O O O O O O O O O Hf O O O O Hf Hf O O Hf O O O Hf Hf Hf O Hf O O Hf O O O Sr O O Sr O O Sr O Sr O Sr O Sr B O B O", "tags": "01101100010001111011011010111101100111011111110010010011101000001100010021211111222212222112121221111122111221211121212122121212122221222111221111111111111111111", "positions_angstrom": [[5.265, 9.789, 6.219], [7.588, 5.748, 9.278], [1.367, 6.129, 13.611], [4.364, 3.748, 6.623], [8.586, 5.035, 10.337], [1.339, 4.75, 12.739], [2.082, 4.79, 7.274], [4.171, 7.804, 8.232], [0.012, 1.104, 6.946], [3.272, 9.653, 11.845], [4.382, 6.175, 7.951], [0.307, 8.926, 5.954], [2.952, 1.602, 7.429], [8.851, 0.784, 11.778], [10.272, 8.15, 11.063], [8.182, 2.956, 13.001], [7.303, 5.981, 12.924], [5.263, 8.869, 7.596], [9.769, 2.87, 10.805], [10.28, 9.253, 12.288], [6.665, 4.502, 8.744], [2.943, 8.181, 11.136], [1.793, 2.93, 9.182], [0.81, 10.486, 6.057], [10.262, 0.346, 12.514], [8.231, 9.89, 6.191], [2.678, 7.182, 13.894], [7.572, 7.049, 11.797], [2.815, 4.162, 12.403], [1.173, 0.914, 11.912], [0.596, 0.721, 8.444], [5.192, 2.212, 14.85], [0.482, 3.734, 13.639], [3.448, 6.298, 5.583], [4.139, 8.991, 5.293], [9.329, 7.027, 11.741], [2.685, 0.61, 11.459], [7.109, 2.39, 10.549], [2.056, 1.378, 8.762], [3.344, 7.236, 12.365], [9.482, 8.468, 9.701], [7.672, 7.159, 17.908], [6.906, 6.83, 10.285], [5.032, 3.294, 13.526], [10.047, 4.379, 10.318], [3.763, 1.684, 11.999], [1.498, 8.148, 5.163], [10.365, 4.466, 8.75], [8.422, 2.356, 11.525], [6.758, 9.815, 5.532], [2.825, 8.132, 7.374], [6.016, 3.303, 9.689], [8.307, 6.558, 8.043], [2.994, 7.885, 5.766], [3.889, 8.032, 9.824], [2.829, 0.54, 9.857], [4.136, 3.285, 12.182], [8.932, 0.849, 6.582], [1.366, 7.971, 10.756], [9.318, 9.075, 5.265], [3.603, 5.219, 6.844], [0.397, 2.699, 6.835], [4.455, 2.186, 7.23], [5.073, 0.924, 6.393], [4.948, 3.767, 10.844], [0.66, 5.023, 11.281], [5.297, 2.321, 8.629], [10.45, 8.149, 7.372], [1.056, 3.74, 7.944], [7.283, 8.541, 12.316], [9.045, 8.014, 8.202], [8.076, 9.159, 7.624], [2.106, 5.632, 23.777], [2.009, 8.47, 14.576], [9.101, 5.632, 23.774], [9.23, 8.537, 18.536], [7.357, 2.06, 18.1], [3.892, 5.887, 19.68], [7.041, 7.338, 15.61], [5.683, 3.312, 18.255], [9.094, 2.823, 23.833], [2.1, 0.382, 23.783], [0.352, 1.674, 23.411], [0.356, 0.42, 21.828], [9.073, 3.205, 18.327], [9.108, 9.511, 22.314], [9.106, 0.383, 23.785], [0.352, 3.146, 22.025], [3.853, 6.922, 23.41], [3.587, 1.978, 17.634], [2.094, 9.759, 20.254], [5.603, 8.072, 23.837], [7.319, 5.895, 19.667], [5.599, 0.381, 23.77], [2.07, 8.391, 18.764], [7.361, 0.415, 21.827], [2.104, 4.259, 22.306], [9.111, 4.483, 20.085], [2.054, 4.48, 20.173], [0.467, 9.772, 18.152], [9.538, 2.714, 14.454], [5.53, 9.848, 20.126], [9.099, 4.257, 22.308], [7.339, 5.668, 21.827], [0.323, 5.861, 19.744], [3.844, 0.515, 19.654], [0.359, 2.009, 18.102], [5.596, 4.262, 22.31], [2.106, 2.824, 23.834], [9.097, 7.041, 19.946], [2.103, 8.074, 23.836], [7.612, 9.791, 18.232], [2.164, 1.744, 19.898], [2.119, 6.99, 20.19], [7.358, 8.392, 22.025], [9.24, 9.77, 20.201], [5.599, 5.63, 23.788], [9.085, 1.769, 19.861], [3.841, 0.413, 21.822], [0.412, 4.565, 18.16], [5.604, 9.503, 22.306], [5.596, 2.822, 23.834], [3.426, 7.101, 17.987], [3.854, 8.388, 22.017], [5.606, 6.955, 19.649], [3.848, 1.672, 23.403], [2.008, 3.23, 18.54], [3.85, 3.136, 22.009], [5.642, 4.46, 20.12], [7.353, 6.921, 23.412], [0.356, 8.392, 22.015], [0.358, 5.669, 21.822], [7.346, 3.142, 22.015], [0.324, 0.677, 19.7], [0.356, 6.926, 23.405], [2.105, 9.51, 22.308], [3.858, 5.665, 21.826], [7.296, 0.644, 19.624], [3.822, 4.453, 18.223], [7.312, 4.565, 18.131], [7.349, 1.676, 23.406], [9.108, 8.072, 23.837], [3.689, 6.383, 14.829], [6.041, 0.974, 14.373], [9.029, 7.82, 14.12], [9.127, 8.171, 16.418], [3.627, 1.734, 15.237], [1.959, 5.766, 16.469], [2.175, 3.3, 16.328], [3.41, 9.831, 18.015], [1.774, 10.406, 16.027], [9.131, 3.263, 16.192], [5.884, 5.437, 14.738], [5.414, 1.801, 19.582], [6.052, 10.458, 12.319], [10.19, 0.79, 14.079], [5.517, 8.524, 17.796], [3.178, 2.408, 16.385], [0.497, 7.229, 18.168], [7.927, 7.501, 16.594], [5.604, 3.218, 16.056]]}, "structure_after_r2SCAN": {"cell_angstrom": [10.5, 10.5, 29.0], "elements": "Si Si O O O Si O Si Si O O Si O O Si O O O O O O Si O O Si Si Si Si O O O Si O O O O Si O Si O O O O O Si O O O Si O O Si O Si O O Si O O O Si O Si O O O O O Si O Si O O O O Hf O Hf O Hf O O Hf O Hf Hf O O Hf O O O Hf O Hf O Hf O O O Hf O Hf O Hf Hf O Hf O O O O O O O O O O O O Hf O O O O Hf Hf O O Hf O O O Hf Hf Hf O Hf O O Hf O O O Sr O O Sr O O Sr O Sr O Sr O Sr B O B O", "tags": "01101100010001111011011010111101100111011111110010010011101000001100010021211111222212222112121221111122111221211121212122121212122221222111221111111111111111111", "positions_angstrom": [[5.265, 9.789, 6.219], [7.576, 5.769, 9.289], [1.574, 6.054, 13.497], [4.364, 3.748, 6.623], [8.601, 5.062, 10.323], [1.425, 4.676, 12.678], [2.082, 4.79, 7.274], [4.171, 7.804, 8.232], [0.012, 1.104, 6.946], [3.154, 9.556, 11.802], [4.382, 6.175, 7.951], [0.307, 8.926, 5.954], [2.952, 1.602, 7.429], [8.847, 0.693, 11.591], [10.212, 7.972, 11.152], [8.219, 2.867, 12.948], [6.953, 5.71, 12.684], [5.263, 8.869, 7.596], [9.724, 2.835, 10.737], [10.28, 9.181, 12.241], [6.665, 4.502, 8.744], [2.9, 8.053, 11.138], [1.802, 2.926, 9.173], [0.81, 10.486, 6.057], [10.242, 0.263, 12.35], [8.231, 9.89, 6.191], [3.009, 6.923, 13.813], [7.478, 6.94, 11.873], [2.86, 4.004, 12.322], [1.128, 0.906, 11.783], [0.596, 0.721, 8.444], [5.475, 1.829, 14.531], [0.601, 3.702, 13.654], [3.448, 6.298, 5.583], [4.139, 8.991, 5.293], [9.192, 6.989, 11.905], [2.645, 0.523, 11.408], [7.088, 2.348, 10.497], [2.056, 1.378, 8.762], [3.552, 7.11, 12.242], [9.5, 8.329, 9.732], [8.012, 6.454, 17.608], [6.925, 6.883, 10.258], [5.202, 3.071, 13.355], [10.026, 4.35, 10.313], [3.767, 1.574, 11.882], [1.498, 8.148, 5.163], [10.365, 4.466, 8.75], [8.395, 2.28, 11.468], [6.758, 9.815, 5.532], [2.825, 8.132, 7.374], [6.025, 3.307, 9.676], [8.307, 6.558, 8.043], [2.994, 7.885, 5.766], [3.844, 8.05, 9.797], [2.836, 0.489, 9.804], [4.195, 3.16, 12.115], [8.932, 0.849, 6.582], [1.322, 7.735, 10.844], [9.318, 9.075, 5.265], [3.603, 5.219, 6.844], [0.397, 2.699, 6.835], [4.455, 2.186, 7.23], [5.073, 0.924, 6.393], [4.928, 3.738, 10.784], [0.668, 4.946, 11.261], [5.297, 2.321, 8.629], [10.45, 8.149, 7.372], [1.056, 3.74, 7.944], [7.108, 8.435, 12.381], [9.045, 8.014, 8.202], [8.076, 9.159, 7.624], [2.426, 4.9, 23.583], [2.598, 8.275, 14.527], [9.422, 4.9, 23.579], [9.533, 7.844, 18.307], [7.726, 1.37, 17.914], [4.176, 5.1, 19.476], [7.124, 7.144, 15.523], [6.077, 2.663, 18.036], [9.415, 2.09, 23.639], [2.421, -0.351, 23.589], [0.673, 0.941, 23.217], [0.677, -0.312, 21.633], [9.418, 2.535, 18.216], [9.428, 8.778, 22.119], [9.427, -0.349, 23.59], [0.672, 2.414, 21.83], [4.174, 6.189, 23.215], [3.572, 1.225, 17.127], [2.388, 9.027, 20.065], [5.923, 7.339, 23.642], [7.636, 5.207, 19.496], [5.919, -0.351, 23.575], [2.379, 7.644, 18.581], [7.682, -0.318, 21.632], [2.425, 3.527, 22.111], [9.448, 3.778, 19.927], [2.377, 3.754, 19.951], [0.771, 9.067, 17.987], [9.653, 2.59, 14.328], [5.888, 9.134, 19.936], [9.419, 3.525, 22.113], [7.66, 4.936, 21.633], [0.628, 5.163, 19.568], [4.15, -0.239, 19.525], [0.64, 1.311, 17.86], [5.917, 3.529, 22.115], [2.426, 2.091, 23.64], [9.392, 6.35, 19.725], [2.424, 7.342, 23.641], [7.92, 9.129, 17.963], [2.499, 1.024, 19.598], [2.416, 6.273, 20.012], [7.678, 7.66, 21.83], [9.516, 9.06, 19.975], [5.919, 4.897, 23.593], [9.418, 1.06, 19.7], [4.162, -0.32, 21.628], [0.716, 3.886, 17.975], [5.925, 8.771, 22.112], [5.916, 2.09, 23.64], [3.694, 6.3, 17.805], [4.175, 7.656, 21.822], [5.905, 6.207, 19.462], [4.169, 0.94, 23.209], [2.319, 2.552, 18.257], [4.171, 2.404, 21.814], [5.996, 3.72, 19.934], [7.673, 6.189, 23.217], [0.677, 7.66, 21.82], [0.678, 4.937, 21.628], [7.666, 2.41, 21.82], [0.64, -0.022, 19.514], [0.677, 6.193, 23.211], [2.426, 8.777, 22.113], [4.178, 4.933, 21.631], [7.618, -0.074, 19.413], [4.182, 3.608, 18.071], [7.672, 3.904, 17.977], [7.669, 0.943, 23.211], [9.429, 7.339, 23.642], [3.89, 5.873, 14.642], [6.403, 0.696, 13.843], [8.257, 9.065, 14.381], [9.356, 7.668, 16.097], [3.916, 1.348, 14.797], [1.845, 5.239, 16.114], [2.463, 2.917, 16.006], [3.727, 9.1, 17.883], [2.111, 9.942, 16.094], [9.352, 2.87, 16.112], [6.098, 5.062, 14.744], [5.663, 1.04, 19.202], [5.857, 10.238, 11.751], [10.091, 0.646, 13.92], [5.785, 7.793, 17.712], [3.36, 1.916, 15.967], [0.766, 6.542, 17.961], [8.169, 7.021, 16.35], [5.951, 2.648, 15.833]]}, "run_times": ["melt and quench of 2 cells with the learned potential PET-MAD, 64 runs (161 atoms): 2,542 to 6,473 s each on 4 vCPUs (AMD EPYC, Intel Xeon).", "r²SCAN relaxation, 127 runs (161 atoms): 115 to 875 s each on 16 vCPUs (AMD EPYC, Intel Xeon).", "HSE06 single point, 4 runs (161 atoms): 391 to 465 s each on 16 vCPUs (AMD EPYC)."]}